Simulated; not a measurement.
{"material": "Pnma SrNbO₃(010) on I4/mmm In(101)", "family": "joints between two conductors", "design": {"substrate": "In", "film": "SrNbO3", "fit": 1}, "method": "One abrupt interface between two stoichiometric slabs in vacuum, at 0 K, with the film strained to the substrate. Indices are on the axes of each space group's standard setting. Each crystal was relaxed beforehand in r²SCAN+rVV10 in VASP. The learned potential PET-MAD ranked its faces and endings, and with D3 chose the arrangement, and but for magnetic metals and some other magnets set the film's thinning and inner displacements and each slab's far face, which DFT holds as they are. r²SCAN+rVV10 in our DFT code (PAW, 480 eV, dipole correction) relaxed up to 6 Å on each side of the interface, and the same atoms of each slab alone, for up to three pairs of endings. The values are those of the pair with the highest work of separation less the cost of its two cuts, which is the potential's less what the bare slabs gain in DFT.", "check_against_measurements": {"summary": "The works were compared with published values for 30 pairs. The 6 pairs of solid elements, whose values rest on estimated surface energies, were 0.27 J/m² off (root mean square), but the 24 of a metal on a carbide, nitride or boride, mostly measured as liquid drops and then raised by 28% (the median by which the solid metals' calculated surface energies exceed their liquids' measured surface tensions), were 1.3 J/m² too high on average, and their differences hardly beat predicting none (1.15 against 1.26 J/m²). The work functions of 41 faces, nearly all of elements, were 0.31 eV off, and 0.11 eV too low on average. Works between other compounds, and the distance, are unchecked. About a fifth of the library was added after this comparison: most of its magnets, ordered alloys and semimetals, every crystal of over 24 atoms, and those with Pr, Nd or a noble gas.", "properties": {"work of separation": {"bar": "missed, with an error in a change of 1.18 J/m², against a bar of 0.45 and 1.44 for predicting no change", "least_change_taken_as_resolved": "1.45 J/m²"}, "contact potential": {"bar": "missed, with an error in a change of 0.41 eV, against a bar of 0.30 and 0.82 for predicting no change", "least_change_taken_as_resolved": "0.45 eV"}}}, "warnings": ["SrNbO₃ is taken to have no magnetic order, and so has no spin here, whether or not r²SCAN would give it a moment.", "Nothing tests how far the two crystals would react in time, or whether this interface could be grown. Other faces, endings or oxygen contents can give very different values."], "caution": "Some of these results are doubtful; see the notes after them.", "substrate": {"formula": "In", "space_group": "I4/mmm", "face": "(101)", "cells_in_the_ending": 1, "outer_planes_before_relaxing": "In, In at 2.7 Å", "bare_work_function_eV": 3.98}, "film": {"formula": "SrNbO3", "space_group": "Pnma", "face": "(010)", "cells_in_the_ending": 1, "outer_planes_before_relaxing": "Sr₂O₂, Nb₂O₄ at 2.0 Å", "on_the_relaxed_bare_face": "each element's outermost atom lies at a depth of 0.0 Å for O, 0.1 Å for Sr and 2.0 Å for Nb", "note": "The lattice lengths are the unstrained crystal's, and the bare levels the strained film's.", "bare_work_function_eV": 2.37}, "fit": "3 cells of SrNbO₃(010) on 10 of In(101), with [001] along [1-3-1], in 95.3 Å² and 140 atoms; the film is strained by +0.9% and −2.5% in the plane and +0.5% along its normal", "values": {"work_of_separation_J_per_m2": 1.13, "shortest_distance_across_A": 3.42, "contact_potential_eV": -1.6}, "standard_errors": {}, "definitions": {"work_of_separation_J_per_m2": "The energy to part the interface into two relaxed slabs, with the film still strained.", "shortest_distance_across_A": "The shortest distance between an atom of the substrate and one of the film.", "contact_potential_eV": "The film's work function less the substrate's, on the bare faces that join."}, "search": ["the learned potential PET-MAD, with D3's dispersion, relaxed 32 placings of 2 pairs of endings, and has a work of separation of 1.07 J/m² for this one", "SrNbO₃ ends, before relaxing and in one cell of its face, in Sr₂O₂, Nb₂O₄ at 2.0 Å"], "other_endings": ["in the same DFT with SrNbO₃ ending in Nb₂O₄, Sr₂O₂ at 2.1 Å, which ranks 0.08 J/m² behind: contact potential −2.03 eV and work of separation 1.06 J/m², with a bare work function of 1.95 eV for SrNbO₃ and O–In nearest across (its joined cell's furthest atom, of O, moved 0.32 Å)"], "bonding": "shortest distance across 3.42 Å (Sr–In, the film's atom first); contacts within 1.17 times their covalent radii and 0.7 Å of both atoms' shortest: Sr–In 16.8 per nm² at 3.42–3.92 Å", "structure": {"cell_A": [[4.96, 2.882, 0.0], [-8.267, 14.409, 0.0], [0.0, 0.0, 38.4]], "symbols": "In In In In In In In In In In In In In In In In In In In In In In In In In In In In In In In In In In In In In In In In In In In In In In In In In In O O Nb Nb O O Sr Sr O O O O Nb Nb O O Sr Sr O O O O Nb Nb O O Sr Sr O O O O Nb Nb O O Sr Sr O O O O Nb Nb O O Sr Sr O O O O Nb Nb O O Sr Sr O O O O Nb Nb O O Sr Sr O O O O Nb Nb O O Sr Sr O O O O Nb Nb O O Sr Sr O O", "substrate_atoms": 50, "positions_from_the_learned_potential_A": [[-4.96, 12.58, 7.24], [-3.31, 11.59, 9.95], [-3.31, 13.5, 12.58], [-4.93, 12.58, 15.21], [-1.68, 14.41, 17.78], [-3.31, 15.46, 7.24], [-6.61, 11.59, 9.95], [-6.61, 13.5, 12.58], [-3.29, 15.45, 15.19], [-4.91, 14.5, 17.88], [-3.31, 9.7, 7.24], [-1.65, 8.71, 9.95], [-1.65, 10.61, 12.58], [-3.28, 9.7, 15.21], [-4.88, 8.71, 17.76], [-1.65, 12.58, 7.24], [-4.96, 8.71, 9.95], [-4.96, 10.61, 12.58], [-1.64, 12.55, 15.18], [-3.38, 11.62, 17.88], [-1.65, 6.81, 7.24], [0.0, 5.83, 9.95], [-0.0, 7.73, 12.58], [-1.63, 6.81, 15.21], [-3.27, 5.85, 17.77], [-0.0, 9.7, 7.24], [-3.31, 5.83, 9.95], [-3.31, 7.73, 12.58], [0.0, 9.67, 15.19], [-1.58, 8.81, 17.88], [-0.0, 3.93, 7.24], [1.65, 2.95, 9.95], [1.65, 4.85, 12.58], [0.03, 3.91, 15.21], [-1.7, 2.97, 17.76], [1.65, 6.81, 7.24], [-1.65, 2.95, 9.95], [-1.65, 4.85, 12.58], [1.65, 6.79, 15.18], [-0.03, 5.76, 17.87], [1.65, 1.05, 7.24], [-4.96, 14.47, 9.95], [3.31, 1.97, 12.58], [1.69, 1.04, 15.22], [0.1, 0.15, 17.78], [3.31, 3.93, 7.24], [0.0, 0.06, 9.95], [-0.0, 1.97, 12.58], [3.31, 3.91, 15.19], [1.78, 2.95, 17.88], [-0.41, 0.98, 31.16], [-1.8, 3.38, 31.13], [2.63, 4.34, 31.06], [-1.25, 5.29, 31.07], [0.69, 4.81, 31.03], [2.07, 2.42, 31.03], [-4.27, 16.36, 29.23], [0.13, 2.91, 29.23], [2.73, 4.38, 29.12], [-1.35, 5.24, 29.12], [1.8, 2.48, 27.2], [0.76, 5.08, 27.22], [-1.24, 5.29, 27.1], [2.61, 4.32, 27.1], [-1.55, 3.3, 26.99], [4.48, 3.6, 26.97], [1.26, 6.66, 25.1], [0.17, 2.82, 25.11], [2.39, 4.25, 25.08], [-6.56, 15.03, 25.08], [4.47, 3.62, 23.33], [-1.57, 3.31, 23.3], [2.61, 4.35, 23.03], [-1.26, 5.3, 23.04], [0.74, 5.08, 22.88], [1.81, 2.49, 22.87], [-4.3, 16.43, 20.97], [0.01, 2.95, 20.95], [2.94, 4.46, 21.15], [-1.52, 5.1, 21.15], [-5.92, 10.59, 31.16], [-7.31, 12.99, 31.13], [-2.88, 13.95, 31.06], [-6.77, 14.9, 31.07], [-4.82, 14.42, 31.03], [-3.44, 12.02, 31.03], [-1.52, 11.55, 29.23], [-5.38, 12.52, 29.23], [-2.78, 13.99, 29.12], [-6.86, 14.85, 29.12], [-3.71, 12.09, 27.2], [-4.76, 14.68, 27.22], [-6.75, 14.9, 27.1], [-2.9, 13.93, 27.1], [-7.06, 12.9, 26.99], [-1.03, 13.2, 26.97], [-4.25, 16.26, 25.11], [-5.34, 12.43, 25.1], [-3.12, 13.84, 25.08], [-3.81, 10.21, 25.08], [-1.03, 13.23, 23.32], [-7.09, 12.92, 23.33], [-2.9, 13.95, 23.03], [-6.78, 14.9, 23.03], [-4.77, 14.67, 22.87], [-3.7, 12.09, 22.87], [-1.53, 11.65, 20.95], [-5.47, 12.57, 20.96], [-2.57, 14.08, 21.15], [-7.04, 14.66, 21.15], [-3.17, 5.79, 31.16], [-4.56, 8.18, 31.13], [-0.13, 9.14, 31.06], [-4.01, 10.09, 31.07], [-2.07, 9.61, 31.03], [-0.69, 7.22, 31.03], [1.24, 6.75, 29.23], [-2.62, 7.71, 29.23], [-0.03, 9.18, 29.12], [-4.11, 10.04, 29.12], [-0.96, 7.28, 27.2], [-2.0, 9.88, 27.22], [-3.99, 10.09, 27.1], [-0.14, 9.13, 27.1], [-4.3, 8.1, 26.99], [1.73, 8.4, 26.97], [-1.49, 11.47, 25.1], [-2.58, 7.63, 25.11], [-0.36, 9.05, 25.09], [-1.05, 5.41, 25.09], [1.72, 8.42, 23.33], [-4.31, 8.11, 23.3], [-0.15, 9.15, 23.03], [-4.01, 10.1, 23.02], [-2.01, 9.89, 22.88], [-0.97, 7.29, 22.91], [1.27, 6.85, 20.96], [-2.74, 7.7, 20.98], [0.17, 9.22, 21.15], [-4.28, 9.86, 21.15]], "relaxed_positions_A": [[-4.96, 12.58, 7.24], [-3.31, 11.59, 9.95], [-3.31, 13.5, 12.58], [-4.98, 12.57, 15.27], [-1.74, 14.4, 17.85], [-3.31, 15.46, 7.24], [-6.61, 11.59, 9.95], [-6.61, 13.5, 12.58], [-3.34, 15.43, 15.25], [-4.96, 14.46, 17.97], [-3.31, 9.7, 7.24], [-1.65, 8.71, 9.95], [-1.65, 10.61, 12.58], [-3.32, 9.69, 15.27], [-4.88, 8.72, 17.86], [-1.65, 12.58, 7.24], [-4.96, 8.71, 9.95], [-4.96, 10.61, 12.58], [-1.7, 12.53, 15.25], [-3.41, 11.59, 17.97], [-1.65, 6.81, 7.24], [0.0, 5.83, 9.95], [0.0, 7.73, 12.58], [-1.67, 6.8, 15.27], [-3.32, 5.82, 17.85], [0.0, 9.7, 7.24], [-3.31, 5.83, 9.95], [-3.31, 7.73, 12.58], [-0.04, 9.66, 15.25], [-1.56, 8.8, 17.96], [0.0, 3.93, 7.24], [1.65, 2.95, 9.95], [1.65, 4.85, 12.58], [-0.02, 3.9, 15.28], [-1.74, 2.93, 17.86], [1.65, 6.81, 7.24], [-1.65, 2.95, 9.95], [-1.65, 4.85, 12.58], [1.59, 6.77, 15.25], [-0.11, 5.73, 17.97], [1.65, 1.05, 7.24], [-4.96, 14.47, 9.95], [3.31, 1.97, 12.58], [1.66, 1.04, 15.26], [0.08, 0.13, 17.84], [3.31, 3.93, 7.24], [0.0, 0.06, 9.95], [0.0, 1.97, 12.58], [3.26, 3.91, 15.25], [1.76, 2.95, 17.97], [-0.43, 0.97, 31.2], [-1.82, 3.37, 31.17], [2.62, 4.33, 31.1], [-1.27, 5.28, 31.1], [0.67, 4.8, 31.07], [2.06, 2.41, 31.07], [-4.29, 16.34, 29.27], [0.12, 2.9, 29.27], [2.71, 4.37, 29.16], [-1.37, 5.23, 29.16], [1.79, 2.47, 27.24], [0.74, 5.06, 27.26], [-1.25, 5.28, 27.14], [2.6, 4.31, 27.14], [-1.56, 3.29, 27.03], [4.47, 3.58, 27.01], [1.24, 6.66, 25.13], [0.16, 2.83, 25.13], [2.38, 4.24, 25.11], [-6.57, 15.01, 25.11], [4.47, 3.63, 23.38], [-1.59, 3.31, 23.32], [2.6, 4.34, 23.05], [-1.27, 5.29, 23.06], [0.73, 5.05, 22.91], [1.8, 2.47, 22.93], [-4.31, 16.41, 20.95], [0.02, 2.91, 20.97], [2.91, 4.42, 21.19], [-1.54, 5.12, 21.19], [-5.94, 10.58, 31.2], [-7.33, 12.98, 31.17], [-2.9, 13.94, 31.1], [-6.78, 14.89, 31.1], [-4.84, 14.41, 31.07], [-3.46, 12.01, 31.07], [-1.53, 11.54, 29.27], [-5.39, 12.51, 29.27], [-2.8, 13.97, 29.16], [-6.88, 14.83, 29.16], [-3.73, 12.08, 27.24], [-4.77, 14.67, 27.26], [-6.76, 14.89, 27.14], [-2.92, 13.92, 27.14], [-7.07, 12.89, 27.03], [-1.05, 13.19, 27.01], [-4.27, 16.26, 25.13], [-5.35, 12.44, 25.13], [-3.13, 13.84, 25.11], [-3.82, 10.2, 25.11], [-1.04, 13.24, 23.37], [-7.11, 12.91, 23.34], [-2.91, 13.94, 23.05], [-6.79, 14.89, 23.05], [-4.79, 14.65, 22.91], [-3.71, 12.08, 22.94], [-1.53, 11.6, 20.96], [-5.45, 12.52, 20.96], [-2.6, 14.04, 21.2], [-7.06, 14.7, 21.2], [-3.18, 5.78, 31.2], [-4.57, 8.17, 31.17], [-0.14, 9.13, 31.1], [-4.03, 10.08, 31.1], [-2.08, 9.6, 31.07], [-0.7, 7.21, 31.07], [1.22, 6.74, 29.27], [-2.64, 7.7, 29.27], [-0.04, 9.17, 29.16], [-4.12, 10.03, 29.16], [-0.97, 7.27, 27.24], [-2.02, 9.87, 27.26], [-4.01, 10.08, 27.14], [-0.16, 9.12, 27.14], [-4.32, 8.09, 27.03], [1.71, 8.39, 27.01], [-1.52, 11.46, 25.13], [-2.6, 7.63, 25.13], [-0.37, 9.04, 25.11], [-1.06, 5.39, 25.11], [1.71, 8.43, 23.36], [-4.35, 8.11, 23.32], [-0.16, 9.14, 23.06], [-4.03, 10.09, 23.05], [-2.03, 9.86, 22.92], [-0.96, 7.28, 22.95], [1.25, 6.82, 20.95], [-2.74, 7.68, 20.97], [0.13, 9.23, 21.19], [-4.29, 9.91, 21.19]], "largest_force_eV_per_A": 0.014}, "notes_on_the_results": {"warnings": ["The calculated cell of In differs in shape from its measured one by over 5%, so the fit and the strains may not be the real crystal's."]}, "run_times": ["structure search with the learned potential PET-MAD and D3 (140 atoms): 319 s on 16 vCPUs (AMD EPYC).", "r²SCAN+rVV10 relaxation of a slab in our DFT code, 3 runs (90 to 140 atoms): 261 to 2,046 s each on 16 vCPUs (AMD EPYC, Intel Xeon).", "r²SCAN+rVV10 single point of a slab in our DFT code, 3 runs (90 to 140 atoms): 186 to 768 s each on 16 vCPUs (AMD EPYC).", "r²SCAN+rVV10 relaxation of a slab in our DFT code, 2 runs (50 to 140 atoms): 82 to 436 s each on 16 vCPUs (AMD EPYC).", "r²SCAN+rVV10 single point of a slab in our DFT code, 2 runs (50 to 140 atoms): 45 to 485 s each on 16 vCPUs (AMD EPYC, Intel Xeon)."]}